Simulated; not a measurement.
{"material": "Li4Ba3Bi4", "space_group": "Immm (71)", "method": "Plane-wave PAW DFT in our DFT code, on a perfect, fully ordered crystal, which may really be disordered, or stable only at another pressure or temperature. The main method, r²SCAN, relaxed it at 0 K within its space group, and searched its primitive cell for a lower electronic or magnetic state. Its Fermi surface is in r²SCAN, PBEsol, LAK (the meta-GGA of Lebeda, Aschebrock and Kümmel), HSE06 and r²SCAN with spin–orbit coupling, all from that structure and any moments, with no further search. Spin–orbit coupling is left out unless it's named. The interpolated bands were cut into sheets at a row of energies, for a thermal mean at 295 K, and Chambers's formula was summed over the electrons' semiclassical orbits on them, without magnetic breakdown. Except in any section on phonons, the scattering isn't calculated. Every state is assumed to have either the same mean free path λ or the same relaxation time, whose size then cancels from the weak-field Hall coefficient. The Hall tensors for assumed scattering in r²SCAN, PBEsol, LAK, HSE06 and r²SCAN with spin–orbit coupling, at 295 and 0 K, and any bands' parts of them, come instead from further runs, in which our own code summed the weak-field limit of Chambers's formula over the sheets' triangles, with no orbits. Those sheets were cut at the usual accuracy.", "definitions": "The Hall tensor R is that of E = (R B) × J, and is negative for electrons. Its mean is a third of its trace. The Hall density is 1/|eR|, from that mean, and counts the carriers only for a single round pocket. ρλ is the resistivity times an equal path, and its mean is that of the mean conductivity. The Hall mobility is the size of the mean R over the mean resistivity, so in an anisotropic metal it mixes directions. It's left out where the anisotropy is extreme, or puts it above the mobility for every choice of axes. The ballistic conductance is per area of the named plane. x lies along a, y in the plane of a and b, and z at right angles to both.", "tests": "Our tests, as shares of a Hall tensor's largest component (or of 0.5e-10 m³/C, if that is more), for assumed scattering: in the main method, finer meshes and sheets moved about 4,000 metals' tensors at 0 K by a median 0.3%, about one in 100 by over 10%, and the worst by 56%. Our own sum over the triangles stands in for the orbits where the usual sheets failed, where ρλ differs over tenfold between directions, or where the tensors at 0 and 295 K lie very far apart. In PBEsol, VASP with BoltzTraP2 repeated 131 cells of up to 8 atoms within a median 2.5% for equal paths and 5% for equal times, though a tenth were over about 20% off, and the worst 73%. The finer settings moved the mean transverse magnetoresistance at 100 T nm by a median 0.3% of itself and up to 20%, where it's over 0.001%. HSE06's k-mesh is twice as coarse as the others', and neither it nor the phonons' meshes were tested.", "lab_check": "Our Hall coefficients missed their lab check, which was fixed beforehand for equal paths. In 15 nonmagnetic compounds at room temperature, two of them silicides and none an aluminide, the main method's differed from the measured ones by a median 59%, with one sign wrong, and 5 of 14 elements' signs were wrong too. For equal times the compounds' differed by 57%, with no sign wrong. With the phonons' own scattering they differed by 39%, with no sign wrong, in the 14 that gave a value. Most of the measurements are of films or were read off figures, and three doubtful ones were left out. Other studies of three of our worst misses, which we looked for only afterwards, differ from those used by up to tenfold and lie nearer to ours, so these figures may overstate our errors up to twofold.", "doubts": ["Dispersion may matter to its structure, and was left out, so any weakly bound layers or chains may lie too far apart.", "Some of these results are doubtful; see the notes after them."], "with_the_phonons'_scattering": "Its phonons weren't calculated, so its stability is unchecked too.", "Hall_coefficient_at_295_K_for_assumed_scattering_1e-10_m3_C": {"r²SCAN": {"equal_mean_free_paths": {"field along a": 52.0, "field along b": 307.0, "field along c": 23.3, "mean": 127.0}, "equal_relaxation_times": {"field along a": 31.4, "field along b": 184.0, "field along c": 17.2, "mean": 77.6}}, "PBEsol": {"equal_mean_free_paths": {"field along a": 11.6, "field along b": 116.0, "field along c": 20.3, "mean": 49.4}, "equal_relaxation_times": {"field along a": 16.0, "field along b": 89.7, "field along c": 5.9, "mean": 37.2}}, "LAK": {"equal_mean_free_paths": {"field along a": 42.8, "field along b": 282.0, "field along c": 26.9, "mean": 117.0}, "equal_relaxation_times": {"field along a": 27.0, "field along b": 168.0, "field along c": 24.5, "mean": 73.1}}, "HSE06": {"equal_mean_free_paths": {"field along a": 97.0, "field along b": 300.0, "field along c": -5.45, "mean": 131.0}, "equal_relaxation_times": {"field along a": 86.2, "field along b": 225.0, "field along c": 45.6, "mean": 119.0}}, "r²SCAN with spin–orbit coupling": {"equal_mean_free_paths": {"field along a": 15.4, "field along b": 106.0, "field along c": -14.6, "mean": 35.7}, "equal_relaxation_times": {"field along a": 27.6, "field along b": 134.0, "field along c": -5.71, "mean": 52.0}}}, "its_mean_for_equal_paths": {"sign": "All 5 methods with a value have it positive, though they share that assumption.", "range_across_methods_1e-10_m3_C": 95.3, "as_percent_of_their_mean_size": 100.0}, "from_that_mean": {"r²SCAN": {"sign": "as of holes", "Hall_density_1e22_per_cm3": 0.049, "Hall_density_per_atom": 0.0151, "Hall_mobility_for_each_nm_of_path_cm2_V_s": 10.1}, "PBEsol": {"sign": "as of holes", "Hall_density_1e22_per_cm3": 0.126, "Hall_density_per_atom": 0.0388, "Hall_mobility_for_each_nm_of_path_cm2_V_s": 6.42}, "LAK": {"sign": "as of holes", "Hall_density_1e22_per_cm3": 0.0532, "Hall_density_per_atom": 0.0163, "Hall_mobility_for_each_nm_of_path_cm2_V_s": 10.1}, "HSE06": {"sign": "as of holes", "Hall_density_1e22_per_cm3": 0.0478, "Hall_density_per_atom": 0.0147}, "r²SCAN with spin–orbit coupling": {"sign": "as of holes", "Hall_density_1e22_per_cm3": 0.175, "Hall_density_per_atom": 0.0537, "Hall_mobility_for_each_nm_of_path_cm2_V_s": 3.8}}, "by_band_in_r²SCAN_for_equal_paths": {"about": "The bands near the Fermi level, upwards in energy, but for those with next to no part. Two that a screw axis sticks together on a face of the zone count as one.", "bands": [{"percent_of_the_conductivity": 0.0, "part_of_the_mean_Hall_coefficient_1e-10_m3_C": 0.381}, {"percent_of_the_conductivity": 2.7, "part_of_the_mean_Hall_coefficient_1e-10_m3_C": 33.7}, {"percent_of_the_conductivity": 48.8, "part_of_the_mean_Hall_coefficient_1e-10_m3_C": 110.0}, {"percent_of_the_conductivity": 48.5, "part_of_the_mean_Hall_coefficient_1e-10_m3_C": -16.8}]}, "magnetoresistance": {"about": "The rise of the resistivity in a field, in % and to no finer than 0.001, for equal paths. It depends only on the field times the path. A mean is over fields and currents along x, y and z. These values have no lab check.", "transverse_mean": {"r²SCAN": {"100 T nm": 4.8, "1000 T nm": 150.0}, "PBEsol": {"100 T nm": 4.3, "1000 T nm": 130.0}, "LAK": {"100 T nm": 5.2, "1000 T nm": 160.0}, "HSE06": {"100 T nm": 3.1, "1000 T nm": 120.0}, "r²SCAN with spin–orbit coupling": {"100 T nm": 2.2, "1000 T nm": 100.0}}, "longitudinal_mean": {"r²SCAN": {"100 T nm": 1.2, "1000 T nm": 10.0}, "PBEsol": {"100 T nm": 1.1, "1000 T nm": 9.8}, "LAK": {"100 T nm": 1.4, "1000 T nm": 12.0}, "HSE06": {"100 T nm": 0.33, "1000 T nm": 3.5}, "r²SCAN with spin–orbit coupling": {"100 T nm": 0.49, "1000 T nm": 7.4}}, "in_r²SCAN_at_100_T_nm": {"field along x": {"current along x": 0.54, "current along y": 0.93, "current along z": 8.0}, "field along y": {"current along x": 0.78, "current along y": 0.32, "current along z": 8.9}, "field along z": {"current along x": 6.2, "current along y": 4.1, "current along z": 2.7}}}, "Fermi_surface": {"r²SCAN": {"rho_lambda_1e-16_ohm_m2": {"along a": 142.0, "along b": 66.1, "along c": 610.0, "mean": 126.0}, "mean_speed_1e5_m_s": 4.0, "ballistic_conductance_1e15_S_m2": {"(001)": 0.0172, "(100)": 0.0514, "(010)": 0.0874, "(110)": 0.0675, "(101)": 0.0501, "(011)": 0.0807, "(111)": 0.0659}}, "PBEsol": {"rho_lambda_1e-16_ohm_m2": {"along a": 75.6, "along b": 47.1, "along c": 217.0, "mean": 76.8}, "mean_speed_1e5_m_s": 4.43, "ballistic_conductance_1e15_S_m2": {"(001)": 0.0392, "(100)": 0.0915, "(010)": 0.127, "(110)": 0.111, "(101)": 0.0897, "(011)": 0.12, "(111)": 0.109}}, "LAK": {"rho_lambda_1e-16_ohm_m2": {"along a": 125.0, "along b": 62.1, "along c": 567.0, "mean": 116.0}, "mean_speed_1e5_m_s": 4.19, "ballistic_conductance_1e15_S_m2": {"(001)": 0.0181, "(100)": 0.0573, "(010)": 0.0935, "(110)": 0.0739, "(101)": 0.0557, "(011)": 0.0864, "(111)": 0.0721}}, "HSE06": {"rho_lambda_1e-16_ohm_m2": {"along a": 224.0, "along b": 87.0, "along c": 2460.0, "mean": 183.0}, "mean_speed_1e5_m_s": 4.2, "ballistic_conductance_1e15_S_m2": {"(001)": 0.00881, "(100)": 0.0338, "(010)": 0.0649, "(110)": 0.0469, "(101)": 0.0325, "(011)": 0.059, "(111)": 0.0455}}, "r²SCAN with spin–orbit coupling": {"rho_lambda_1e-16_ohm_m2": {"along a": 83.8, "along b": 62.2, "along c": 256.0, "mean": 94.0}, "mean_speed_1e5_m_s": 4.46, "ballistic_conductance_1e15_S_m2": {"(001)": 0.0339, "(100)": 0.0824, "(010)": 0.0984, "(110)": 0.0923, "(101)": 0.0799, "(011)": 0.0947, "(111)": 0.0902}}}, "at_0_K": {"Hall_coefficient_1e-10_m3_C": {"r²SCAN": {"equal_mean_free_paths": {"field along a": 80.4, "field along b": 417.0, "field along c": 27.9, "mean": 175.0}, "equal_relaxation_times": {"field along a": 38.5, "field along b": 192.0, "field along c": 24.7, "mean": 85.1}}, "PBEsol": {"equal_mean_free_paths": {"field along a": 10.6, "field along b": 113.0, "field along c": 21.4, "mean": 48.2}, "equal_relaxation_times": {"field along a": 17.7, "field along b": 87.7, "field along c": 7.42, "mean": 37.6}}, "LAK": {"equal_mean_free_paths": {"field along a": 69.5, "field along b": 359.0, "field along c": 30.8, "mean": 153.0}, "equal_relaxation_times": {"field along a": 30.7, "field along b": 180.0, "field along c": 29.8, "mean": 80.2}}, "HSE06": {"equal_mean_free_paths": {"field along a": 45.8, "field along b": 148.0, "field along c": -3.28, "mean": 63.6}, "equal_relaxation_times": {"field along a": 98.8, "field along b": 216.0, "field along c": 52.8, "mean": 123.0}}, "r²SCAN with spin–orbit coupling": {"equal_mean_free_paths": {"field along a": 5.2, "field along b": 97.4, "field along c": -14.4, "mean": 29.4}, "equal_relaxation_times": {"field along a": 28.6, "field along b": 131.0, "field along c": -5.19, "mean": 51.4}}}, "largest_change_of_a_component_with_finer_meshes_and_sheets_in_r²SCAN": {"equal_mean_free_paths": {"1e-10_m3_C": 0.16, "percent_of_the_largest_component": 0.0}, "equal_relaxation_times": {"1e-10_m3_C": 0.12, "percent_of_the_largest_component": 0.1}}}, "copper_calculated_likewise": {"Hall_coefficient_at_295_K_1e-10_m3_C": {"with_the_phonons'_scattering": {"r²SCAN": -0.399, "PBEsol": -0.389, "RPBE": -0.477}, "equal_mean_free_paths": {"r²SCAN": -0.357, "PBEsol": -0.358, "LAK": -0.35, "HSE06": -0.375}, "equal_relaxation_times": {"r²SCAN": -0.452, "PBEsol": -0.453, "LAK": -0.444, "HSE06": -0.472}}, "transverse_magnetoresistance_at_100_T_nm_percent": {"r²SCAN": 0.027, "PBEsol": 0.027, "LAK": 0.027, "HSE06": 0.028}}, "structure_in_r²SCAN": {"conventional_cell": {"lengths_A": [5.1085, 7.8578, 16.8227], "angles_deg": [90.0, 90.0, 90.0]}, "primitive_vectors_A": [[-2.5542, 3.9289, 8.4113], [2.5542, -3.9289, 8.4113], [2.5542, 3.9289, -8.4113]], "fractional_sites": [["Li", 0.632, 0.3244, 0.3076], ["Li", 0.0169, 0.3244, 0.6924], ["Li", 0.9831, 0.6756, 0.3076], ["Li", 0.368, 0.6756, 0.6924], ["Ba", 0.0, 0.0, 0.0], ["Ba", 0.369, 0.869, 0.5], ["Ba", 0.631, 0.131, 0.5], ["Bi", 0.6923, 0.5, 0.1923], ["Bi", 0.3077, 0.5, 0.8077], ["Bi", 0.2138, 0.2138, 0.0], ["Bi", 0.7862, 0.7862, 0.0]]}, "notes_on_the_results": {"doubts": ["In HSE06 its Fermi surface is small, so a slight shift of its bands or slight doping could change these values greatly.", "In r²SCAN its ρλ differs 9.2-fold between directions, so a polycrystal's Hall coefficient can lie far from this mean.", "In HSE06 it conducts so poorly in some direction that the Hall components with the current or the Hall voltage along it, and so their mean, may be numerically unsure."]}, "run_times": ["relaxation of the crystal in our DFT code, with no result as it ran out of memory: 1,291 s on 32 vCPUs (Intel Xeon).", "r²SCAN relaxation of the crystal, with a search for lower electronic states, in our DFT code (11 atoms): 596 s on 60 vCPUs (Intel Xeon).", "r²SCAN Fermi sheets at 295 K, with their orbits in a magnetic field, in our DFT code (11 atoms): 112 s on 16 vCPUs (AMD EPYC).", "r²SCAN Fermi sheets at 0 K, with their orbits in a magnetic field, in our DFT code, 2 runs (11 atoms): 71 to 112 s each on 16 vCPUs (AMD EPYC, Intel Xeon).", "PBEsol Fermi sheets at 295 K, with their orbits in a magnetic field, in our DFT code (11 atoms): 245 s on 16 vCPUs (Intel Xeon).", "PBEsol Fermi sheets at 0 K, with their orbits in a magnetic field, in our DFT code (11 atoms): 76 s on 16 vCPUs (Intel Xeon).", "LAK Fermi sheets at 295 K, with their orbits in a magnetic field, in our DFT code (11 atoms): 205 s on 16 vCPUs (Intel Xeon).", "LAK Fermi sheets at 0 K, with their orbits in a magnetic field, in our DFT code (11 atoms): 196 s on 16 vCPUs (Intel Xeon).", "HSE06 Fermi sheets at 295 K, with their orbits in a magnetic field, in our DFT code (11 atoms): 439 s on 16 vCPUs (Intel Xeon).", "HSE06 Fermi sheets at 0 K, with their orbits in a magnetic field, in our DFT code (11 atoms): 160 s on 16 vCPUs (Intel Xeon).", "r²SCAN with spin–orbit coupling Fermi sheets at 295 K, with their orbits in a magnetic field, in our DFT code (11 atoms): 234 s on 16 vCPUs (AMD EPYC).", "r²SCAN with spin–orbit coupling Fermi sheets at 0 K, with their orbits in a magnetic field, in our DFT code (11 atoms): 166 s on 16 vCPUs (AMD EPYC).", "r²SCAN Fermi sheets at 295 K, for the sum over their triangles, in our DFT code (11 atoms): 129 s on 16 vCPUs (AMD EPYC).", "PBEsol Fermi sheets at 295 K, for the sum over their triangles, in our DFT code (11 atoms): 261 s on 16 vCPUs (Intel Xeon).", "LAK Fermi sheets at 295 K, for the sum over their triangles, in our DFT code (11 atoms): 340 s on 16 vCPUs (Intel Xeon).", "HSE06 Fermi sheets at 295 K, for the sum over their triangles, in our DFT code (11 atoms): 573 s on 16 vCPUs (Intel Xeon).", "r²SCAN with spin–orbit coupling Fermi sheets at 295 K, for the sum over their triangles, in our DFT code, in which at least one calculation stopped for want of memory (11 atoms): 446 s on 16 vCPUs (Intel Xeon).", "r²SCAN with spin–orbit coupling Fermi sheets at 295 K, for the sum over their triangles, in our DFT code (11 atoms): 273 s on 32 vCPUs (AMD EPYC).", "r²SCAN Fermi sheets at 0 K, for the sum over their triangles, in our DFT code (11 atoms): 201 s on 16 vCPUs (Intel Xeon)."]}